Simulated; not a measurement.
{"formula": "Co5Ga4Ge", "space_group": "P4/mmm", "property": "magnetic moments under pressure", "method": {"name": "r²SCAN, from cells of slightly less and more volume with the shape and atoms relaxed, at 0 K", "program": "dft", "known_error": "In our tests of r²SCAN on three strongly magnetic metals, the net moment's fall with pressure was within 12% of the measured one in two of them, but three times too small in YFe₂, and in 29 crystals whose d ln m/d ln V was 1 or more, another meta-GGA found no magnetic order in half, and typically differed by a factor of two in the rest."}, "notes": ["The remaining notes are on the crystal's structure and ground state.", "r²SCAN puts the magnetic metals Cr, Fe and Co too low in energy beside many of their compounds, so one that has been made can seem unstable, most of all where that element is among its competing phases.", "r²SCAN can give a metal moments that are too large, or that the real one lacks, and can choose the wrong order."], "caution": "Some of these results are doubtful; see the notes after them.", "values": {"log_moment_slope_with_log_volume": 2.16, "hydrostatic_bulk_modulus_GPa": 180}, "structure": {"cell": {"a": 2.876, "c": 14.172}, "sites": [["Co", "1a", 0, 0, 0], ["Co", "2g", 0, 0, 0.1983], ["Co", "2g", 0, 0, 0.4014], ["Ga", "2h", 0.5, 0.5, 0.0991], ["Ga", "2h", 0.5, 0.5, 0.2974], ["Ge", "1d", 0.5, 0.5, 0.5]], "relaxed_in": "r²SCAN", "starting_structure": "a calculated one from the Alexandria database"}, "ground_state": {"method": "r²SCAN", "program": "dft", "energy_above_hull_meV_per_atom": 42, "magnetic_order": "ferrimagnetic", "kind_of_order_is_decided_in_this_method": false}, "notes_on_the_results": {"notes": ["With 2% less and more volume (steps of 0.02 in ln V), and the shape and atoms relaxed, in the same magnetic order, the pressure changes by +3.78 and −3.43 GPa, which is a bulk modulus of 180 GPa. Each 1% of volume changes a by 0.36% and c by 0.28%.", "The integral of the spin density's size, which is 0.45 μB per atom, changes by −4.25% when squeezed and by +4.38% when stretched, so d ln m/d ln V is 2.16. The net moment changes by +0.001 and 0.000 μB per formula unit.", "Its elastic constants didn't settle whether the structure is mechanically stable, and these results are for it with its symmetry kept.", "The remaining notes are on the crystal's structure and ground state.", "The magnetic order is undecided, since the lowest states are too close to rank with confidence."]}, "run_times": {"this_property": ["r²SCAN relaxation in a fixed cell, 5 runs (10 atoms, 864 k-points, spin-polarised): from 18 s (2 steps) to 28 s (3 steps) on 16 vCPUs (AMD EPYC), summing to 1.8 min."]}}